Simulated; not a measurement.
{"formula": "Hf(AsO4)F", "space_group": "C2/m", "property": "spin–orbit splittings at the band edges", "method": {"name": "r²SCAN with spin–orbit coupling", "program": "dft", "known_error": "In our tests on 11 semiconductors with no atom heavier than tellurium, r²SCAN's split-off energies were typically 5% under the measured ones (in Carrier and Wei, arXiv:cond-mat/0403409), while its gaps are usually too narrow, and its spin splittings have had only one test against measurement (Sakano et al., arXiv:1205.3005)."}, "notes": ["The bands, and so the gap, were made self-consistent with spin–orbit coupling, with no atom moved.", "The crystal has an inversion, which with time reversal keeps every level twofold, so no band's spins are split.", "Coordinates of k are in the reciprocal axes of the conventional cell.", "The remaining notes are on the crystal's structure and ground state.", "The gap in r²SCAN is typically 20 to 30% too narrow, by our tests."], "values": {"r²SCAN_gap_without_the_coupling_eV": 5.5, "r²SCAN_gap_with_the_coupling_eV": 5.49, "valence_top_at": "near k = (0.33, 0.58, −0.12)", "conduction_bottom_at": "zone-boundary point k = (1, 0, 0)", "valence_spin_splitting_meV": 0, "valence_spin_splitting_coefficient_α_eV_Å": 0, "conduction_spin_splitting_meV": 0, "conduction_spin_splitting_coefficient_α_eV_Å": 0}, "structure": {"cell": {"a": 8.796, "b": 6.658, "c": 6.416, "beta": 107.49}, "sites": [["Hf", "4i", 0.2153, 0, 0.1179], ["As", "4i", 0.3503, 0, 0.7064], ["O", "4i", 0.2308, 0, 0.4533], ["O", "4i", 0.4565, 0, 0.2644], ["O", "8j", 0.1962, 0.3142, 0.1401], ["F", "4i", 0.0239, 0, 0.8335]], "relaxed_in": "r²SCAN", "starting_structure": "a calculated one from the Alexandria database"}, "ground_state": {"method": "r²SCAN", "program": "dft", "energy_above_hull_meV_per_atom": 0, "magnetic_order": "none"}, "notes_on_the_results": {"notes": ["Without the coupling, neither edge is a threefold level that lies clear of the other bands, so no split-off energy is given."]}, "run_times": {"this_property": ["r²SCAN+SOC single point with band energies (14 atoms, 48 k-points, with a search for the band edges over many further k-points): 12 s on 16 vCPUs (AMD EPYC)."]}}